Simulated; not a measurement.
{"material": "amorphous Ge₇Se₆₂Te₃₁", "family": "infrared chalcogenide glasses", "design": {"base": "Se", "second": "Te", "second_percent": 31, "third": "Ge", "third_percent": 7, "fourth": null, "fourth_percent": 0}, "nominal_atomic_percent": {"Ge": 7.0, "Se": 62.0, "Te": 31.0}, "method": "One cell of this glass, which learned potentials quenched from the melt and DFT then relaxed. One cell's values scatter about the glass's. The melts were cooled under a load, which was chosen to bring six trial glasses near their measured densities. So fast a quench leaves more disorder than a real glass has, and the composition may really crystallise or unmix. VASP then calculated the cells in r²SCAN+rVV10 at one k-point, without spin. A cell counts as relaxed if no force is over 0.15 eV/Å. A learned potential proposes how the ions follow a strain or a field, and directions in which it slides are pinned. That can leave one cell's modulus a fifth too high. The moduli are Voigt's averages, an upper bound. Neighbours are counted within 0.4 Å of the sum of their covalent radii but not across four-membered rings, and their means are over the atoms. The mean bond length averages each kind of bond's median. The formation energy is from the elements' crystals and molecules, whose runs had their own cutoff and k-meshes, with no correction. The electrons' responses are plain r²SCAN's. The spectrum is of independent electrons on a finer mesh, with the empty bands raised by HSE06's shift. Tauc's line is fitted where α is 100,000 to 400,000 per cm. The index is at 1550 nm, from that spectrum alone. The index leaves out the defects' absorption, below the Tauc gap or under 0.25 eV in r²SCAN. A nearly gapless cell's index can be a fifth from the others'.", "check_against_measurements": {"summary": "Against measurements on chalcogenide films and glasses, this method's mean error, and its root-mean-square error in a change, were: density 3% low and 4% (32 cases, and 1 with no value); Young's modulus 14% low and 20% (32 cases); index 7% high and 11% (18 cases); dielectric constant κ 4% high and 24% (8 cases, and 2 with no value); Tauc gap 22% low and 29% (27 cases). Over amorphous materials of all sorts, they were 1% high and 2% for 50 bond lengths, and 1% high and 13% for 53 coordination numbers. Between like materials the Tauc gap did no better than predicting no change. There were too few cases to judge dielectric constant κ. No formation energy or thermal conductivity was compared.", "properties": {"density": {"bar": "met", "least_change_taken_as_resolved": "10%"}, "Young's modulus": {"bar": "missed, with an error in a change of 20%, against a bar of 13% and 44% for predicting no change", "least_change_taken_as_resolved": "22%"}, "refractive index": {"bar": "missed, with an error in a change of 11%, against a bar of 3.5% and 22% for predicting no change", "least_change_taken_as_resolved": "13%"}, "mean bond length": {"bar": "missed, with an error in a change of 2.7% among films, against a bar of 2% and 22% for predicting no change", "least_change_taken_as_resolved": "4%"}, "mean coordination number": {"bar": "missed, with an error in a change of 13% (15% among films), against a bar of 10% and 69% for predicting no change", "least_change_taken_as_resolved": "17%"}}, "failed": {"Tauc gap, between like materials": "an error in a change of 29%, against a bar of 9% and 24% for predicting no change"}}, "atoms_in_the_cell": {"Ge": 7, "Se": 62, "Te": 31}, "density_g_per_cm3": 4.81, "youngs_modulus_gpa": 15.885, "mean_coordination": 2.22, "mean_bond_length_angstrom": 2.517, "formation_energy_ev_per_atom": 0.039, "bulk_modulus_gpa": 11.999, "shear_modulus_gpa": 6.208, "failures": [], "structure_from_the_learned_potential": {"cubic_cell_side_angstrom": 14.81, "positions_angstrom": {"Ge": [[1.423, 0.794, 11.395], [9.004, 1.39, 5.597], [10.657, 7.84, 1.575], [2.296, 6.561, 11.798], [6.34, 9.632, 11.774], [1.404, 1.592, 4.365], [6.419, 8.785, 8.413]], "Se": [[7.728, 6.808, 8.903], [1.24, 3.083, 2.542], [9.54, 5.844, 2.269], [7.366, 1.755, 13.689], [4.966, 9.986, 9.857], [12.009, 4.882, 13.403], [11.885, 1.137, 9.506], [5.205, 4.575, 13.382], [0.627, 13.52, 10.625], [3.219, 2.285, 5.789], [1.31, 4.682, 12.956], [5.131, 7.807, 6.67], [10.906, 1.707, 11.59], [0.94, 2.585, 9.878], [1.354, 8.463, 14.741], [11.241, 12.319, 14.285], [12.182, 11.237, 6.367], [5.096, 13.156, 1.574], [12.711, 11.813, 1.275], [0.372, 1.091, 13.506], [14.398, 5.18, 5.3], [4.764, 4.935, 2.567], [12.454, 5.539, 3.986], [9.198, 2.822, 14.663], [9.2, 13.956, 6.465], [1.879, 14.241, 3.606], [8.231, 1.606, 3.313], [3.16, 11.345, 5.856], [10.848, 2.844, 5.443], [4.285, 1.271, 9.402], [7.403, 9.097, 2.909], [4.995, 2.14, 4.208], [14.621, 9.016, 4.128], [12.569, 7.216, 13.393], [4.836, 12.892, 12.561], [5.7, 10.965, 13.63], [14.383, 1.903, 5.842], [3.212, 8.067, 13.397], [11.286, 9.06, 3.553], [5.894, 1.389, 0.653], [6.431, 3.711, 5.204], [12.039, 11.997, 10.164], [8.671, 10.126, 11.431], [4.353, 7.091, 1.823], [6.106, 7.364, 12.323], [0.492, 7.755, 10.741], [7.265, 2.331, 6.974], [2.714, 12.635, 13.651], [12.911, 7.673, 0.82], [6.863, 12.951, 3.183], [4.792, 10.513, 4.357], [9.373, 13.574, 9.916], [11.211, 7.178, 5.064], [12.723, 3.179, 8.734], [3.804, 1.004, 11.701], [14.549, 3.997, 11.369], [11.048, 8.499, 8.573], [1.847, 8.291, 5.078], [9.5, 9.058, 14.723], [7.546, 10.681, 7.566], [11.905, 2.828, 1.938], [8.633, 14.344, 2.329]], "Te": [[14.747, 10.442, 13.585], [1.226, 10.176, 11.185], [13.58, 3.964, 0.41], [2.026, 5.455, 8.096], [7.224, 7.093, 5.409], [4.712, 13.652, 8.671], [4.016, 5.863, 9.964], [6.519, 7.957, 0.673], [3.874, 10.892, 2.057], [1.588, 5.424, 3.793], [8.521, 10.96, 1.469], [11.35, 0.623, 0.729], [12.994, 13.004, 12.307], [7.985, 5.292, 0.286], [14.364, 11.469, 5.04], [3.487, 13.901, 5.803], [1.285, 8.06, 7.65], [8.746, 9.649, 5.558], [8.774, 2.776, 10.817], [13.888, 14.358, 6.699], [2.163, 14.728, 0.148], [13.116, 9.831, 9.214], [1.517, 13.773, 8.059], [13.184, 14.112, 2.376], [8.702, 6.786, 11.28], [10.378, 12.377, 4.816], [10.783, 4.373, 7.545], [11.347, 6.428, 10.047], [7.518, 0.472, 9.647], [4.147, 3.394, 0.384], [8.623, 12.591, 12.148]]}}, "structure_relaxed_by_dft": {"cubic_cell_side_angstrom": 14.784, "positions_angstrom": {"Ge": [[1.442, 0.845, 11.4], [8.919, 1.39, 5.625], [10.772, 7.759, 1.627], [2.33, 6.62, 11.847], [6.468, 9.686, 11.886], [1.366, 1.617, 4.34], [6.478, 8.827, 8.532]], "Se": [[7.669, 6.785, 9.01], [1.262, 3.095, 2.486], [9.548, 5.823, 2.328], [7.273, 1.6, 13.6], [5.1, 10.123, 9.976], [11.835, 4.814, 13.289], [11.985, 1.192, 9.432], [5.477, 4.472, 13.321], [0.604, 13.555, 10.629], [3.168, 2.264, 5.785], [1.388, 4.733, 13.027], [5.147, 7.93, 6.76], [10.946, 1.739, 11.506], [1.017, 2.668, 9.91], [1.348, 8.476, 14.748], [10.962, 12.39, 14.062], [12.124, 11.391, 6.362], [4.958, 13.091, 1.636], [12.548, 11.767, 1.133], [0.388, 1.075, 13.506], [14.454, 5.196, 5.279], [4.873, 4.874, 2.49], [12.505, 5.484, 3.97], [9.15, 2.742, 14.47], [9.063, 13.912, 6.441], [1.708, 14.203, 3.617], [8.117, 1.518, 3.338], [3.08, 11.26, 5.789], [10.804, 2.781, 5.4], [4.235, 1.255, 9.337], [7.429, 9.069, 2.815], [5.004, 2.055, 4.267], [14.528, 8.984, 4.17], [12.403, 7.188, 13.396], [4.929, 12.929, 12.541], [5.9, 11.103, 13.707], [14.405, 2.03, 5.923], [3.28, 8.134, 13.449], [11.331, 9.048, 3.573], [5.859, 1.213, 0.574], [6.374, 3.716, 5.214], [12.103, 12.056, 10.062], [8.813, 10.165, 11.523], [4.406, 7.025, 1.825], [6.14, 7.409, 12.383], [0.453, 7.772, 10.853], [7.219, 2.395, 7.009], [2.746, 12.524, 13.547], [13.003, 7.441, 0.831], [6.57, 12.861, 3.394], [4.665, 10.36, 4.247], [9.362, 13.562, 9.853], [11.303, 7.151, 5.075], [12.763, 3.248, 8.651], [3.828, 0.945, 11.662], [14.585, 3.986, 11.453], [11.13, 8.534, 8.494], [1.809, 8.314, 5.122], [9.747, 9.024, 14.672], [7.636, 10.683, 7.618], [11.72, 2.742, 1.883], [8.376, 14.121, 2.519]], "Te": [[14.779, 10.518, 13.641], [1.239, 10.168, 11.202], [13.363, 3.767, 0.243], [1.995, 5.475, 8.114], [7.189, 7.18, 5.45], [4.74, 13.622, 8.603], [3.999, 5.959, 9.933], [6.533, 7.937, 0.607], [3.702, 10.804, 1.963], [1.661, 5.378, 3.739], [8.736, 10.83, 1.426], [11.049, 0.584, 0.559], [12.964, 13.048, 12.24], [7.976, 5.291, 0.339], [14.281, 11.446, 4.943], [3.445, 13.803, 5.787], [1.256, 8.085, 7.669], [8.776, 9.577, 5.618], [8.785, 2.749, 10.724], [13.795, 14.443, 6.656], [2.091, 14.518, 0.172], [13.192, 9.856, 9.182], [1.35, 13.696, 7.997], [12.86, 14.015, 2.229], [8.808, 6.829, 11.295], [10.389, 12.534, 4.722], [10.755, 4.349, 7.471], [11.345, 6.463, 9.971], [7.434, 0.412, 9.646], [4.231, 3.411, 0.295], [8.643, 12.661, 12.154]]}}, "run_times": ["melt and quench on a learned NEP in LAMMPS, and an anneal on PET-MAD-S 1.6, 6 runs (100 atoms): 1,064 to 1,256 s each on 4 vCPUs (AMD EPYC).", "r²SCAN+rVV10 relaxation in VASP, 6 runs (100 atoms): 911 to 3,732 s each on 16 vCPUs (AMD EPYC, Intel Xeon).", "r²SCAN response to a field in VASP, with no result, 2 runs: 103 to 152 s each on 16 vCPUs (AMD EPYC).", "r²SCAN+rVV10 elastic constants in VASP, 6 runs (100 atoms): 964 to 2,698 s each on 16 vCPUs (AMD EPYC, Intel Xeon).", "HSE06 levels in VASP, 4 runs (100 atoms): 192 to 301 s each on 16 vCPUs (AMD EPYC).", "r²SCAN optical spectrum in VASP, 4 runs (100 atoms): 664 to 1,017 s each on 16 vCPUs (AMD EPYC).", "r²SCAN response to a field in VASP, 2 runs (100 atoms): 2,172 to 2,259 s each on 16 vCPUs (AMD EPYC, Intel Xeon).", "r²SCAN+rVV10 force constants in VASP, 2 runs (100 atoms): 779 to 1,028 s each on 16 vCPUs (AMD EPYC)."]}